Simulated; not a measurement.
{"formula": "SnRuS", "space_group": "P2_1/c", "property": "optical response and colour of a metal", "method": {"name": "r²SCAN", "program": "dft", "known_error": "In our tests on 21 metals, its reflectance near 633 nm missed the measured one by 4 percentage points in the median, but by 19 to 28 in copper, TiN and AuAl₂, and in an earlier test by 38 in VN."}, "notes": ["The spectrum is that of independent particles, without local fields or spin–orbit coupling. The free electrons' damping isn't calculated, but taken as 0.1 eV. The transitions between bands are smeared by 0.1 eV, and their lifetimes, which would smooth peaks and dips, are left out.", "A reflectance is a flat surface's at normal incidence, and the colour is that of its mirror reflection in daylight. They and ε are means over polarisations. The film is free-standing and has that mean ε, and the sunlight is AM1.5G. The sphere is far smaller than the wavelength, and a value for a range is a mean over photon energy.", "The lowest plasmon is taken as the first energy at which ε₁ rises through zero with an ε₂ under 2, or under 5 if that zero is sharp. The strongest peak of energy loss can lie far higher. Over 8 eV ε₁ often grazes zero, so the plasmon can be many eV wide, and another zero could have counted. Its energy hasn't been tested against measurement."], "values": {"unscreened_plasma_energy_of_free_electrons_eV": 2.23, "least_unscreened_plasma_energy_over_polarisations_eV": 1.85, "polarisation_of_plasmon_and_onset": "in the direction in which the crystal conducts best", "lowest_plasmon_eV": 19.36, "interband_onset_eV": null, "reflectance_percent": {"450 nm": 46, "550 nm": 44, "633 nm": 42, "650 nm": 42}, "permittivity_at_633_nm": {"ε1": 11, "ε2": 14}, "interband_ε2": {"0.5 eV": 75, "0.75 eV": 36, "1 eV": 24, "1.25 eV": 17, "1.5 eV": 11, "2 eV": 14, "3 eV": 15, "5 eV": 10}, "colour_CIELAB": {"L*": 72, "a*": -1, "b*": -3, "C*": 3}, "sunlight_absorbed_by_an_opaque_piece_percent": 52, "daylight_through_a_10_nm_film_percent": 28, "width_of_hyperbolic_range_eV": 0.0, "absorption_of_a_small_sphere_in_water_um2_per_um3": {"400 to 700 nm": 11, "700 to 1350 nm": 7.2}, "mean_interband_ε2_from_800_to_2500_nm": 28}, "structure": {"cell": {"a": 6.228, "b": 6.149, "c": 6.255, "beta": 108.86}, "sites": [["Sn", "4e", 0.1386, 0.13, 0.3757], ["Ru", "4e", 0.3081, 0.5206, 0.3128], ["S", "4e", 0.3549, 0.6396, 0.672]], "relaxed_in": "r²SCAN", "starting_structure": "a calculated one from the Alexandria database"}, "ground_state": {"method": "r²SCAN", "program": "dft", "energy_above_hull_meV_per_atom": 83, "magnetic_order": "none"}, "notes_on_the_results": {"notes": ["The free electrons' plasma energy is 2.23 eV (2.6 along b, 2.2 at 3° from a and 1.9 nearly perpendicular to the ab plane). The plasmon is given for light polarised in the direction in which the crystal conducts best. That polarisation's ε₁ first rises through zero at 0.27 eV, but with an ε₂ of 131 that is too damped to count as a plasmon. The lowest zero that is sharp, or has little loss, is the plasmon at 19.36 eV.", "Up to 8 eV, the mean ε₂ of the transitions between bands has a local peak of 18 at 2.6 eV. For light polarised in the direction in which the crystal conducts best, the ε₂ of the transitions between bands is already over 1 at 0.3 eV, the lowest energy that is looked at, so no onset is given. A clear window, in which it stays under 1 just above the plasmon, is looked for only where the plasmon lies under 5 eV.", "At 633 nm, depending on the polarisation, the reflectance runs from 40 to 45%, a contrast of 6 points by the unrounded values.", "Between 0.5 and 5 eV, a small sphere of it in water absorbs with its most prominent peak at 1.44 eV, where its cross-section for each volume is 10 μm² per μm³ and ε is 1.6 + 9.3i for the polarisation that absorbs most. By 5 eV that cross-section has risen further, to 54. The sphere's plasmon needs ε₁ near −3.5 and a small ε₂.", "From 3.90 eV to 5.09 eV, ε₁ is negative for one polarisation and positive for another, and that is the widest of several such stretches. But to count as hyperbolic it has to be larger in size than ε₂ in both, and no such range is 0.05 eV wide. Within that stretch it comes nearest at 4.26 eV, where ε is −3.2 + 15i at 54° from c and 2.7 + 13i at 35° from a."]}, "run_times": {"this_property": ["r²SCAN single point with independent-particle optics (12 atoms, 280 k-points, 140-point k-mesh for the optics, 160 bands, k·p interpolation between the k-points): 43 s on 16 vCPUs (AMD EPYC)."]}}